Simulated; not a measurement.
{"formula": "YMg4Ni", "space_group": "Pmma", "property": "relaxed structure and formation energy", "method": {"name": "r²SCAN", "program": "dft", "known_error": "On alloys and other crystals with few anions or none in our tests, it missed measured formation enthalpies by 0.05 eV per atom and volumes by 1.5% on average. Its competing phases and elements may have used any of our builds. Put on one zero, their energies agreed within 0.13 meV per atom in nine of ten, but about one magnetic run in fifty ended in another state."}, "notes": ["A learned potential took the relaxation's first steps, and DFT finished it. No distortion of lower symmetry was looked for, except any that an order of spins or orbitals brings, so the crystal may be unstable against one.", "The hull is built from a list of measured and predicted phases of these elements, in the same method. Most of those were relaxed by a learned potential and then loosely by DFT, which in a few left the potential's cell as it was.", "In our tests the cohesive energies of 22 transition metals missed by 0.4 eV per atom on average, and a compound carries its elements' errors in proportion.", "The states at the Fermi level are averaged over about 0.1 eV.", "A label such as Mg1 counts that element's sites, in the structure's order.", "The formation energy is relative to hcp Y (ferromagnetic in r²SCAN, unlike the real metal; the moments lower that metal by about 40 meV per Y atom), hcp Mg and ferromagnetic fcc Ni.", "Our list of phases has no other structure of this formula, so none was compared."], "structure": {"cell": {"a": 8.481, "b": 4.184, "c": 7.254}, "sites": [["Y", "2e", 0.25, 0, 0.4121], ["Mg", "2a", 0, 0, 0], ["Mg", "2f", 0.25, 0.5, 0.0482], ["Mg", "4j", 0.0656, 0.5, 0.6974], ["Ni", "2e", 0.25, 0, 0.7914]], "relaxed_in": "r²SCAN", "before_relaxation": {"source": "a guess, made by putting other elements into a known structure and scaling its cell", "space_group": "Pmma", "cell": {"a": 8.719, "b": 4.039, "c": 7.398}, "sites": [["Y", "2e", 0.25, 0, 0.4027], ["Mg", "2a", 0, 0, 0], ["Mg", "2f", 0.25, 0.5, 0.0516], ["Mg", "4j", 0.0584, 0.5, 0.6916], ["Ni", "2e", 0.25, 0, 0.7955]]}}, "values": {"formation_energy_eV_per_atom": -0.129, "energy_above_hull_meV_per_atom": 18, "cohesive_energy_eV_per_atom": 2.73, "band_gap_eV": 0.0, "states_at_fermi_level_per_eV_per_atom": 0.5, "unenhanced_sommerfeld_coefficient_mJ_per_K2_per_mol_of_atoms": 1.18, "density_g_per_cm3": 3.16, "volume_Å3_per_atom": 21.45, "magnetic_order": "none", "dimensions_of_bonding": 3, "is_polar": false, "nearest_neighbours_Å": {"Mg–Ni": 2.6, "Y–Ni": 2.75}, "neighbours": {"Y": "1 Ni at 2.75 Å and 10 Mg (4 at 3.33, 2 at 3.37 and 4 at 3.49 Å)", "Mg1": "2 Ni at 2.60 Å (180° apart) and 8 Mg (4 at 3.00 and 4 at 3.08 Å)", "Mg2": "2 Ni at 2.80 Å, 8 Mg (2 at 2.99, 4 at 3.00 and 2 at 3.25 Å) and 2 Y at 3.37 Å [distorted cuboctahedron]", "Mg3": "2 Ni at 2.70 Å (102° apart), 6 Mg at 2.99 to 3.25 Å and 4 Y (2 at 3.33 and 2 at 3.49 Å)", "Ni": "8 Mg (2 at 2.60, 4 at 2.70 and 2 at 2.80 Å) and 1 Y at 2.75 Å"}, "lowest_mixture_of_other_formulas": [{"formula": "YMg5Ni", "space_group": "Cmcm", "share_of_atoms": 0.833, "formation_energy_eV_per_atom": -0.127, "structure_is_by_analogy": true}, {"formula": "Y2Mg3Ni2", "space_group": "Cmmm", "share_of_atoms": 0.167, "formation_energy_eV_per_atom": -0.248, "structure_is_by_analogy": true}], "energy_above_that_mixture_meV_per_atom": 18}, "notes_on_the_results": {"notes": ["No lower state came from starting with parallel or opposed spins."]}, "run_times": {"relaxation_and_ground_state": ["The learned potential PET-OMat, first guess at the structure, which DFT may not use (12 atoms): 8 s on 4 vCPUs (Intel Xeon).", "r²SCAN single point, 6 runs (12 atoms): from 13 s (144 k-points, light settings) to 37 s (144 k-points, spin-polarised, light settings) on 4 vCPUs (AMD EPYC), summing to 2.5 min.", "r²SCAN single point, 5 runs: from 10 s (12 atoms, 360 k-points) to 32 s (24 atoms, 72 k-points, spin-polarised, light settings) on 16 vCPUs (AMD EPYC), summing to 1.7 min.", "r²SCAN relaxation, 2 runs (12 atoms): 14 s (168 k-points, 6 steps) and 17 s (360 k-points, 5 steps) on 16 vCPUs (AMD EPYC).", "r²SCAN single point with band energies (12 atoms, 168 k-points, bands at 186 k-points): 12 s on 16 vCPUs (AMD EPYC).", "Together these used 49 vCPU-minutes."]}}